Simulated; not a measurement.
{"formula": "Cs2LiAl3F12", "space_group": "R-3m", "property": "point defect", "of": {"defect": "Al on Li's site"}, "method": {"name": "HSE06 supercell at one k-point, with the atoms held where r²SCAN left them after a search in PBEsol, and corrected for its size", "program": "VASP 6.6.1, with our DFT code for the band gap and the permittivities, and pydefect 0.10.1 for the correction"}, "notes": ["Charges from +2 to 0 were calculated, in a supercell of 72 atoms whose images lie 9.9 Å apart. There, at one mean-value k-point, away from Γ, VASP relaxed eight defect structures with PBEsol, and then, with r²SCAN, the best at each charge that the defect held. A relaxation stops, often at its first step in the second functional, once it is predicted to gain under 4 meV more in the first or 8 meV in the second, and that gain is counted. One that runs out of steps may have up to 50 meV left. The size correction (after Kumagai and Oba) uses a static permittivity of 5.5 to 8.2 by axis.", "Only the nearest neighbours are listed, so longer bonds may be left out.", "The remaining notes are on the crystal's structure and ground state.", "The gap of a halide in r²SCAN is typically 25 to 35% too narrow, by our tests."], "caution": "Some of these results are doubtful; see the notes after them.", "structure": {"cell": {"a": 6.974, "c": 17.488}, "sites": [["Cs", "6c", 0, 0, 0.373], ["Li", "3a", 0, 0, 0], ["Al", "9d", 0.5, 0, 0.5], ["F", "18h", 0.1255, 0.8745, 0.1821], ["F", "18h", 0.1385, 0.8615, 0.9317]], "relaxed_in": "r²SCAN", "starting_structure": "a measured one from the Crystallography Open Database"}, "values": {"host_band_gap_eV": 9.62, "stable_charges": [2, 0], "further_charges_may_be_stable": true, "transition_levels": [{"charges": "+2/0", "above_valence_band_eV": 8.1, "below_conduction_band_eV": 1.52}]}, "ground_state": {"method": "r²SCAN", "program": "our DFT code", "energy_above_hull_meV_per_atom": 0, "magnetic_order": "none"}, "notes_on_the_results": {"notes": ["VASP then ran HSE06 on three of the defect's structures and on the perfect cell, with the atoms held. Those are the states that were stable in r²SCAN or might become so, and the hybrid hasn't tested any other charge. The valence-band top is the perfect cell's highest level, moved by r²SCAN's step from its k-point to the true top, and the gap of 9.6 eV is HSE06's by our DFT code.", "As the Fermi level rises through the gap, the defect's charge goes from +2 to 0. (+2/0) lies 8.10 eV above the valence-band top and 1.52 eV below the conduction-band bottom. It takes more than one electron at once (negative U), and there the charge +1 lies 0.51 eV higher. No negative state was found to be stable in the gap.", "Counting from the valence-band top, the study from r²SCAN's energies, in the same gap, has (+2/0) at 8.26 eV.", "At a charge of +2, it has 6 F at 1.84 Å, where Li had 6 F at 2.06 Å. At a charge of 0, it has 3 F at 1.99 Å, where Li had 6 F at 2.06 Å (of which 3 F are now 2.60 Å away), and 3 F atoms have moved 0.7 Å away from the defect's site.", "No run was made at a negative charge, since the search stops where PBEsol shows no level of the defect's own for more electrons, so such a state isn't ruled out.", "HSE06 often makes so wide a gap too narrow, by a few tenths of an eV or, in the widest, by over 2 eV, so levels may lie further from one edge or both than is given, and one just inside the true gap may be missed."], "on_the_method": {"known_error": "This sort of defect wasn't checked systematically, but donors' levels deeper than 0.1 eV were 0.3 eV from measured ones on average, and anion vacancies' 0.5 eV."}}, "run_times": {"this_property": ["Our DFT code, r²SCAN single point (18 atoms, 50 k-points): 7 s on 4 vCPUs (AMD EPYC).", "Our DFT code, HSE06 single point with band energies (18 atoms, 3×3×3 k-mesh, bands at 1 k-point): 25 s on 16 vCPUs (AMD EPYC).", "Our DFT code, r²SCAN single point with band energies (18 atoms, 108 k-points, bands at 4 k-points): 10 s on 4 vCPUs (AMD EPYC).", "Our DFT code, r²SCAN DFPT Γ-point phonons, permittivity and Born charges with their ground state (18 atoms, 50 k-points, further k-points of its own for the field's response): 27 s on 16 vCPUs (AMD EPYC).", "pydefect, finite-size charge corrections, 9 runs: 1 to 6 s each on 4 vCPUs, summing to 26 s.", "Its runs, timed or not, include those on the perfect crystal, and the semilocal search for the defect's structures."]}}